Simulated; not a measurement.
{"formula": "BAsO3", "space_group": "P2_1/c", "property": "band gap under pressure", "method": {"name": "r²SCAN+rVV10, from cells of slightly less and more volume with the shape and atoms relaxed, at 0 K", "program": "dft", "known_error": "In our tests of r²SCAN on nine mostly stiff crystals without moments, the gap's dE/d ln V was on average 1.0 eV from the measured one and its dE/dP 7 meV per GPa, though a soft crystal's error per GPa can be many times that."}, "notes": ["Its molecules, chains or layers are only weakly bound to one another, so the modulus, and any slope per GPa, is rough.", "The remaining notes are on the crystal's structure and ground state.", "The gap in r²SCAN+rVV10 is typically 20 to 30% too narrow, by our tests."], "caution": "Some of these results are doubtful; see the notes after them.", "structure": {"cell": {"a": 6.453, "b": 4.891, "c": 8.257, "beta": 106.56}, "sites": [["B", "4e", 0.2085, 0.2431, 0.1276], ["As", "4e", 0.234, 0.6528, 0.3826], ["O", "4e", 0.0536, 0.0861, 0.1684], ["O", "4e", 0.2723, 0.4954, 0.1972], ["O", "4e", 0.31, 0.151, 0.0133]], "relaxed_in": "r²SCAN+rVV10", "starting_structure": "a calculated one from the Open Quantum Materials Database"}, "values": {"gap_slope_with_pressure_meV_per_GPa": -62.6, "gap_slope_with_log_volume_eV": 1.54, "least_direct_gap_slope_with_log_volume_eV": 1.0, "hydrostatic_bulk_modulus_GPa": 24.6}, "ground_state": {"method": "r²SCAN+rVV10", "program": "dft", "energy_above_hull_meV_per_atom": 44, "band_gap_eV": 4.61, "magnetic_order": "none"}, "notes_on_the_results": {"notes": ["With 2% less and more volume (steps of 0.02 in ln V), and the shape and atoms relaxed, the pressure changes by +0.54 and −0.45 GPa, which is a bulk modulus of 24.6 GPa. Each 1% of volume changes a by 0.39%, b by 0.46% and c by 0.12%, and the angles too.", "The r²SCAN+rVV10 gap changes by −32 meV when squeezed and by +30 meV when stretched, so dE/d ln V is 1.54 eV and dE/dP is −62.6 meV per GPa.", "The least direct gap changes by −21 meV when squeezed and by +19 meV when stretched, so its dE/d ln V is 1.00 eV and its dE/dP is −40.4 meV per GPa.", "A slope of under 1 eV in the volume is within the method's error, so even its sign is unsure."]}, "run_times": {"this_property": ["r²SCAN+rVV10 relaxation in a fixed cell, 9 runs (20 atoms, 150 k-points): from 7 s (1 step) to 19 s (3 steps) on 16 vCPUs, summing to 1.9 min.", "r²SCAN+rVV10 single point with band energies, 3 runs (20 atoms, 36 k-points, bands at 62 k-points): 5 to 14 s each on 16 vCPUs, summing to 27 s.", "Together these used 37 vCPU-minutes."]}}